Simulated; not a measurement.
{"formula": "TcH3C2O2Cl2", "space_group": "P-1", "property": "a calculation that gave no result", "of": {"calculation": "magnetocrystalline anisotropy", "settings": {"functional": "r2SCAN", "self-consistent": false}}, "method": {"name": "magnetocrystalline anisotropy, for the crystal as relaxed in r²SCAN+rVV10", "program": "dft"}, "notes": ["The remaining notes are on the crystal's structure and ground state.", "Without a U, the gap in r²SCAN+rVV10 of a compound with moments on an open d shell can be several times too narrow.", "r²SCAN+rVV10 can choose the wrong magnetic order, or give one to a crystal that really has none."], "structure": {"cell": {"a": 6.096, "b": 6.379, "c": 8.077, "alpha": 111.21, "beta": 97, "gamma": 108.58}, "sites": [["Tc", "2i", 0.1638, 0.0239, 0.4586], ["H", "2i", 0.2379, 0.7792, -0.031], ["H", "2i", 0.5219, 0.7583, 0.9555], ["H", "2i", 0.3416, 0.6225, 0.0777], ["C", "2i", 0.2158, 0.432, 0.7895], ["C", "2i", 0.3398, 0.6641, 0.9578], ["O", "2i", 0.0068, 0.6922, 0.2401], ["O", "2i", 0.3324, 0.3535, 0.6783], ["Cl", "2i", 0.135, 0.2025, 0.2613], ["Cl", "2i", 0.355, 0.8554, 0.6101]], "relaxed_in": "r²SCAN+rVV10", "starting_structure": "a measured one from the Crystallography Open Database"}, "ground_state": {"method": "r²SCAN+rVV10", "program": "dft", "energy_above_hull_meV_per_atom": 75, "magnetic_order": "antiferromagnetic"}, "notes_on_the_results": {"notes": ["The anisotropy is not settled, since second variation couldn't be solved, and self-consistent runs alone aren't made for an order of so low a symmetry. The finest k-mesh has 24 points, with a smearing of 0.05 eV."]}, "run_times": {"this_calculation": ["r²SCAN single point with force-theorem magnetic anisotropy, stopped by an error (40 atoms, 24 k-points, spin-polarised): 1.8 min on 16 vCPUs (AMD EPYC).", "r²SCAN single point (40 atoms, 24 k-points, spin-polarised): 55 s on 16 vCPUs (AMD EPYC).", "pymatgen, Ewald sums of magnetic dipoles: 1 s on 4 vCPUs (AMD EPYC).", "Together these used 43 vCPU-minutes."]}}